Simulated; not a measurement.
{"formula": "SrCaMn2O6", "space_group": "Cmmm", "property": "relaxed structure and formation energy", "method": {"name": "r²SCAN+U (U = 1.7 eV on Mn)", "program": "dft", "known_error": "On oxides and halides with a U in our tests, it missed measured formation enthalpies by 0.03 eV per atom and volumes by 1% on average. Its competing phases and elements may have used any of our builds. Put on one zero, their energies agreed within 0.13 meV per atom in nine of ten, but about one magnetic run in fifty ended in another state."}, "notes": ["The hull is built from a list of measured and predicted phases of these elements, in the same method. Most of those were relaxed by a learned potential and then loosely by DFT, which in a few left the potential's cell as it was.", "The energies of the metals with a U, and of O₂, F₂ and Cl₂, each have a shift that is fitted to measured formation enthalpies.", "A label such as O1 counts that element's sites, in the structure's order.", "The formation energy is relative to fcc Sr (ferromagnetic in r²SCAN, unlike the real metal; the moments lower that metal by about 8 meV per Sr atom), fcc Ca, Mn's fitted energy and O₂'s fitted energy.", "The relaxed crystal is itself among the listed phases, one from the Materials Project.", "Its gap is called direct or indirect in the zone of the magnetic cell, which is twice as large as the crystal's primitive cell and folds its bands.", "In our tests on oxides, the gap in r²SCAN with a U missed measured ones by 0.5 eV on average, and was about as often too wide as too narrow.", "r²SCAN+U can choose the wrong magnetic order, or give one to a crystal that really has none."], "values": {"formation_energy_eV_per_atom": -2.503, "energy_above_hull_meV_per_atom": 50, "band_gap_eV": 0.97, "gap_is_direct": true, "least_direct_gap_eV": 0.97, "density_g_per_cm3": 5.19, "volume_Å3_per_atom": 10.66, "magnetic_order": "antiferromagnetic", "kind_of_order_is_decided_in_this_method": true, "net_moment_μB_per_formula_unit": 0.0, "dimensions_of_bonding": 3, "is_polar": false, "nearest_neighbours_Å": {"Mn–O": 1.87, "Ca–O": 2.47, "Sr–O": 2.53}, "neighbours": {"Sr": "12 O (4 at 2.53, 4 at 2.65 and 4 at 2.86 Å) [SrO₁₂ cuboctahedron]", "Ca": "12 O (4 at 2.47, 4 at 2.65 and 4 at 2.83 Å) [CaO₁₂ cuboctahedron]", "Mn": "6 O (2 at 1.87 and 4 at 1.90 Å) [MnO₆ octahedron]", "O1": "2 Mn at 1.90 Å (180° apart), 2 Sr at 2.65 Å and 2 Ca at 2.65 Å", "O2": "2 Mn at 1.90 Å (163° apart), 2 Ca at 2.47 Å and 2 Sr at 2.86 Å", "O3": "2 Mn at 1.87 Å (167° apart), 2 Sr at 2.53 Å and 2 Ca at 2.83 Å"}, "shortest_distances_of_other_pairs_Å": {"Sr–Mn": 3.26, "Ca–Mn": 3.26, "Sr–Ca": 3.72, "Mn–Mn": 3.72, "Sr–Sr": 3.8, "Ca–Ca": 3.8}, "lowest_mixture_of_other_formulas": [{"formula": "SrMnO3", "space_group": "C222_1", "share_of_atoms": 0.5, "formation_energy_eV_per_atom": -2.551, "structure_is_from": "the Materials Project"}, {"formula": "Ca2Mn3O8", "space_group": "C2/m", "share_of_atoms": 0.325, "formation_energy_eV_per_atom": -2.432, "structure_is_from": "the Materials Project"}, {"formula": "Ca2MnO4", "space_group": "I4_1/acd", "share_of_atoms": 0.175, "formation_energy_eV_per_atom": -2.784, "structure_is_from": "the Materials Project"}], "energy_above_that_mixture_meV_per_atom": 50}, "structure": {"cell": {"a": 7.449, "b": 7.539, "c": 3.798}, "sites": [["Sr", "2a", 0, 0, 0], ["Ca", "2b", 0.5, 0, 0], ["Mn", "4f", 0.25, 0.25, 0.5], ["O", "4e", 0.25, 0.25, 0], ["O", "4h", 0.2869, 0, 0.5], ["O", "4j", 0, 0.2213, 0.5]], "relaxed_in": "r²SCAN+U (U = 1.7 eV on Mn)", "before_relaxation": {"source": "a calculated one from the Materials Project", "space_group": "Cmmm", "cell": {"a": 7.634, "b": 7.771, "c": 3.81}, "sites": [["Sr", "2a", 0, 0, 0], ["Ca", "2b", 0.5, 0, 0], ["Mn", "4f", 0.25, 0.25, 0.5], ["O", "4e", 0.25, 0.25, 0], ["O", "4h", 0.2554, 0, 0.5], ["O", "4j", 0, 0.2544, 0.5]]}}, "notes_on_the_results": {"notes": ["DFT reaches this structure both by itself and after a learned potential has taken the relaxation's first steps. No distortion of lower symmetry was looked for, except any that an order of spins or orbitals brings, so the crystal may be unstable against one.", "Through its 12 O, Sr shares faces with 2 Sr, 4 Ca and 8 Mn, and corners with 4 Sr and 8 Ca. Through its 12 O, Ca shares faces with 4 Sr, 2 Ca and 8 Mn, and corners with 8 Sr and 4 Ca. Through its 6 O, Mn shares faces with 4 Sr and 4 Ca, and corners with 6 Mn (Mn–O–Mn 163 to 180°).", "Another structure of this formula, one from the Materials Project in space group Pmc2_1, lies 9 meV per atom below the crystal. That structure has a formation energy of −2.512 eV per atom and 10.7 Å³ per atom, and is listed with 20 atoms in its primitive cell. On its own mesh of k-points, that structure's gap is 1.2 eV in r²SCAN+U (a full calculation may find another magnetic order, and a gap that differs by about 1 eV).", "Occupations of the d shells' natural orbitals, out of 1 for each spin, with U = 1.7 eV on Mn: Mn, majority 0.99 × 3, 0.46, 0.45 and minority 0.32, 0.31, 0.17, 0.16 × 2."]}, "run_times": {"relaxation_and_ground_state": ["The learned potential PET-OMat, first guess at the structure, which DFT may not use (10 atoms): 15 s on 4 vCPUs (AMD EPYC).", "r²SCAN+U single point, 19 runs (10 atoms): from 7 s (72 k-points, spin-polarised) to 24 s (250 k-points, spin-polarised, light settings) on 4 vCPUs, summing to 3.9 min.", "r²SCAN+U single point, 14 runs (spin-polarised): from 6 s (20 atoms, 108 k-points, light settings) to 22 s (40 atoms, 96 k-points, light settings) on 16 vCPUs (AMD EPYC), summing to 2.5 min.", "r²SCAN+U search for the lowest filling of the orbitals, 2 runs (10 atoms, 36 k-points, spin-polarised, light settings): 10 to 25 s each on 4 vCPUs.", "r²SCAN+U relaxation, 3 runs (spin-polarised): from 11 s (10 atoms, 128 k-points, 6 steps) to 18 s (20 atoms, 96 k-points, 5 steps) on 16 vCPUs (AMD EPYC), summing to 47 s.", "r²SCAN+U single point with band energies, 2 runs (20 atoms, 192 k-points, spin-polarised): 14 s (bands at 8 k-points) and 24 s (bands at 109 k-points) on 16 vCPUs (AMD EPYC).", "Together these used 81 vCPU-minutes."]}}